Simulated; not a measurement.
{"material": "amorphous Hf₄₁Si₃₂Al₂₇ oxide", "family": "amorphous high-κ oxides", "design": {"base": "Hf", "second": "Al", "second_percent": 27, "third": "Si", "third_percent": 32, "fourth": null, "fourth_percent": 0, "nitrogen": 0}, "nominal_atomic_percent": {"Al": 9.42, "Hf": 14.31, "O": 65.1, "Si": 11.17}, "method": "One cell of this glass, which learned potentials quenched from the melt and DFT then relaxed. One cell's values scatter about the glass's. Springs kept the hot anions from pairing. So fast a quench leaves more disorder than a real glass has, and the composition may really crystallise or unmix. VASP then calculated the cells in r²SCAN+rVV10 at one k-point, without spin. A cell counts as relaxed if no force is over 0.15 eV/Å. A learned potential proposes how the ions follow a strain or a field, and directions in which it slides are pinned. That can leave one cell's modulus a fifth too high. The moduli are Voigt's averages, an upper bound. Neighbours are counted within 1.32 times the cation's usual distance to its three nearest anions, and their means are over the cations. The mean bond length averages each kind of bond's median. The formation energy is from the elements' crystals and molecules, whose runs had their own cutoff and k-meshes, with no correction. The electrons' responses are plain r²SCAN's. The spectrum is of independent electrons on a finer mesh, with the empty bands raised by HSE06's shift. Tauc's line is fitted where α is 30,000 to 200,000 per cm, and no gap is given where it ends well below the cells' lowest transitions. The index is at 633 nm, from ε∞ in a finite field, with that spectrum's dispersion.", "check_against_measurements": {"summary": "Against measurements on dense films and bulk glasses of oxides and oxynitrides, this method's mean error, and its root-mean-square error in a change, were: density 1% low and 5% (45 cases); Young's modulus 18% low and 21% (29 cases); index 1% high and 3% (34 cases); dielectric constant κ 3% low and 37% (76 cases); Tauc gap 13% low and 23% (31 cases, and 1 with no value). Over amorphous materials of all sorts, they were 1% high and 2% for 50 bond lengths, and 1% high and 13% for 53 coordination numbers. No formation energy or thermal conductivity was compared.", "properties": {"density": {"bar": "met", "least_change_taken_as_resolved": "12%"}, "Young's modulus": {"bar": "missed, with an error in a change of 21% (23% among films), against a bar of 11% and 64% for predicting no change", "least_change_taken_as_resolved": "26%"}, "refractive index": {"bar": "missed, with an error in a change of 4.1% among films, against a bar of 3.5% and 19% for predicting no change", "least_change_taken_as_resolved": "7%"}, "dielectric constant κ": {"bar": "missed, with an error in a change of 37% (45% among films), against a bar of 15% and 90% for predicting no change", "least_change_taken_as_resolved": "57%"}, "Tauc gap": {"bar": "missed, with an error in a change of 23%, against a bar of 9% and 39% for predicting no change", "least_change_taken_as_resolved": "26%"}, "mean bond length": {"bar": "missed, with an error in a change of 2.7% among films, against a bar of 2% and 22% for predicting no change", "least_change_taken_as_resolved": "4%"}, "mean coordination number": {"bar": "missed, with an error in a change of 13% (15% among films), against a bar of 10% and 69% for predicting no change", "least_change_taken_as_resolved": "17%"}}}, "atoms_in_the_cell": {"Al": 10, "Hf": 15, "O": 67, "Si": 11}, "density_g_per_cm3": 5.619, "youngs_modulus_gpa": 127.97, "mean_coordination": 5.056, "mean_bond_length_angstrom": 1.907, "formation_energy_ev_per_atom": -3.342, "bulk_modulus_gpa": 109.978, "shear_modulus_gpa": 48.991, "failures": [], "structure_from_the_learned_potential": {"cubic_cell_side_angstrom": 10.877, "positions_angstrom": {"Al": [[2.116, 4.155, 9.42], [6.923, 9.986, 0.113], [6.096, 10.464, 3.692], [9.243, 4.928, 1.103], [7.379, 1.375, 5.719], [4.079, 10.326, 9.474], [3.497, 0.475, 2.133], [1.49, 4.496, 1.488], [4.815, 8.465, 1.324], [8.873, 1.27, 2.901]], "Hf": [[2.701, 7.115, 9.877], [3.503, 5.095, 3.691], [10.094, 9.823, 0.988], [10.746, 2.135, 10.463], [5.294, 7.448, 5.052], [3.642, 1.431, 4.901], [2.187, 8.005, 2.419], [0.787, 9.701, 9.045], [2.114, 6.651, 6.778], [0.289, 0.742, 6.527], [6.054, 8.101, 8.645], [0.269, 5.573, 3.964], [7.571, 2.153, 0.12], [5.506, 3.78, 5.822], [7.556, 7.388, 2.015]], "O": [[1.814, 5.346, 10.706], [9.974, 4.163, 4.805], [3.732, 3.399, 4.889], [9.261, 8.621, 5.253], [4.457, 7.056, 9.103], [8.487, 6.318, 6.305], [7.624, 0.528, 4.099], [5.582, 1.704, 5.577], [0.916, 2.97, 9.025], [7.69, 5.166, 1.999], [5.259, 9.405, 10.604], [8.179, 9.038, 0.95], [9.916, 6.336, 8.764], [6.117, 9.152, 2.514], [7.445, 9.935, 9.273], [2.654, 9.394, 9.869], [7.122, 7.309, 4.161], [3.85, 1.584, 0.883], [0.784, 8.626, 1.256], [5.752, 4.307, 3.623], [4.759, 0.693, 3.354], [10.66, 4.954, 2.036], [6.341, 2.651, 9.53], [9.454, 1.835, 6.113], [3.513, 8.149, 6.146], [5.363, 9.621, 5.188], [3.466, 9.617, 2.044], [7.653, 7.286, 9.394], [5.983, 7.118, 1.066], [6.239, 7.645, 6.807], [4.71, 5.635, 5.576], [8.756, 1.321, 9.486], [4.231, 1.106, 9.053], [1.453, 7.861, 8.3], [0.345, 0.113, 10.58], [9.373, 6.619, 3.664], [3.218, 10.824, 6.1], [7.444, 0.491, 7.181], [4.752, 3.391, 7.597], [1.476, 0.271, 7.972], [0.774, 7.948, 4.009], [4.067, 7.109, 3.445], [2.27, 1.203, 3.202], [7.553, 3.266, 5.739], [0.138, 6.278, 6.358], [2.102, 5.662, 5.034], [5.824, 3.441, 1.095], [3.422, 4.14, 1.76], [9.189, 3.527, 0.066], [9.099, 6.589, 0.496], [1.091, 2.882, 0.845], [9.258, 0.893, 1.204], [3.384, 7.453, 0.834], [10.032, 8.644, 9.997], [1.468, 3.741, 3.396], [1.903, 5.986, 2.555], [6.621, 0.625, 0.809], [10.444, 1.744, 3.479], [1.456, 1.977, 5.364], [7.777, 2.672, 2.434], [9.865, 10.482, 7.899], [9.509, 4.215, 7.359], [2.493, 5.4, 8.216], [9.937, 9.833, 3.02], [4.759, 9.67, 7.927], [3.844, 3.5, 10.046], [0.432, 10.172, 5.283]], "Si": [[8.383, 0.119, 8.415], [9.742, 5.82, 7.252], [8.571, 7.196, 4.945], [4.853, 2.564, 8.965], [10.541, 9.126, 4.347], [1.051, 2.212, 3.766], [4.203, 9.628, 6.403], [9.171, 7.262, 9.875], [9.192, 3.432, 5.976], [6.729, 3.917, 2.427], [4.207, 3.131, 0.789]]}}, "structure_relaxed_by_dft": {"cubic_cell_side_angstrom": 10.855, "positions_angstrom": {"Al": [[2.093, 4.132, 9.396], [6.905, 9.962, 0.102], [6.081, 10.444, 3.688], [9.226, 4.923, 1.104], [7.365, 1.38, 5.704], [4.064, 10.296, 9.467], [3.491, 0.472, 2.124], [1.484, 4.484, 1.488], [4.802, 8.423, 1.338], [8.848, 1.26, 2.892]], "Hf": [[2.684, 7.09, 9.858], [3.505, 5.089, 3.677], [10.072, 9.798, 0.982], [10.723, 2.115, 10.449], [5.278, 7.451, 5.043], [3.63, 1.44, 4.882], [2.182, 7.981, 2.417], [0.785, 9.678, 9.026], [2.126, 6.634, 6.759], [0.309, 0.761, 6.528], [6.039, 8.085, 8.633], [0.277, 5.568, 3.959], [7.552, 2.154, 0.118], [5.493, 3.788, 5.809], [7.539, 7.373, 2.018]], "O": [[1.793, 5.321, 10.687], [9.966, 4.152, 4.794], [3.729, 3.406, 4.873], [9.245, 8.612, 5.258], [4.432, 7.036, 9.063], [8.471, 6.308, 6.311], [7.604, 0.528, 4.087], [5.57, 1.711, 5.554], [0.898, 2.943, 8.985], [7.684, 5.161, 2.005], [5.248, 9.367, 10.585], [8.155, 9.024, 0.945], [9.915, 6.312, 8.762], [6.103, 9.114, 2.53], [7.429, 9.901, 9.246], [2.644, 9.356, 9.862], [7.107, 7.289, 4.162], [3.863, 1.585, 0.885], [0.773, 8.582, 1.238], [5.739, 4.31, 3.618], [4.747, 0.689, 3.342], [10.643, 4.95, 2.033], [6.319, 2.637, 9.501], [9.434, 1.826, 6.11], [3.5, 8.152, 6.124], [5.357, 9.621, 5.186], [3.459, 9.591, 2.046], [7.635, 7.254, 9.371], [5.973, 7.078, 1.061], [6.231, 7.649, 6.789], [4.696, 5.639, 5.575], [8.739, 1.31, 9.466], [4.202, 1.097, 9.033], [1.453, 7.854, 8.263], [0.357, 0.105, 10.572], [9.362, 6.613, 3.667], [3.204, 10.823, 6.094], [7.42, 0.486, 7.159], [4.716, 3.383, 7.572], [1.493, 0.276, 7.973], [0.781, 7.937, 4.013], [4.06, 7.112, 3.423], [2.258, 1.196, 3.182], [7.538, 3.27, 5.715], [0.146, 6.268, 6.34], [2.104, 5.654, 5.016], [5.825, 3.446, 1.083], [3.42, 4.14, 1.755], [9.173, 3.515, 0.075], [9.086, 6.584, 0.504], [1.1, 2.868, 0.843], [9.24, 0.895, 1.194], [3.377, 7.42, 0.828], [9.998, 8.636, 9.969], [1.474, 3.738, 3.381], [1.903, 5.973, 2.545], [6.609, 0.621, 0.806], [10.415, 1.737, 3.476], [1.463, 1.989, 5.349], [7.759, 2.663, 2.44], [9.853, 10.458, 7.875], [9.495, 4.2, 7.352], [2.472, 5.381, 8.203], [9.918, 9.815, 3.016], [4.749, 9.652, 7.922], [3.828, 3.495, 10.021], [0.444, 10.17, 5.276]], "Si": [[8.366, 0.111, 8.388], [9.734, 5.805, 7.245], [8.551, 7.185, 4.949], [4.829, 2.553, 8.938], [10.524, 9.117, 4.35], [1.046, 2.211, 3.748], [4.192, 9.629, 6.396], [9.152, 7.245, 9.857], [9.175, 3.425, 5.962], [6.72, 3.914, 2.425], [4.205, 3.135, 0.78]]}}, "run_times": ["melt and quench on the learned potential PET-MAD-S 1.6 (with VASP's single points, to correct its pressure), 5 runs (98 to 103 atoms): 4,512 to 5,065 s each on 4 vCPUs (Intel Xeon).", "r²SCAN+rVV10 relaxation in VASP, 6 runs (98 to 103 atoms): 319 to 1,050 s each on 16 vCPUs (AMD EPYC).", "r²SCAN response to a field in VASP, 4 runs (98 to 103 atoms): 774 to 1,625 s each on 16 vCPUs (AMD EPYC, Intel Xeon).", "r²SCAN+rVV10 force constants in VASP, 4 runs (98 to 103 atoms): 567 to 991 s each on 16 vCPUs (AMD EPYC, Intel Xeon).", "r²SCAN+rVV10 elastic constants in VASP, with no result: 700 s on 16 vCPUs (AMD EPYC).", "HSE06 levels in VASP, 4 runs (98 to 103 atoms): 161 to 210 s each on 16 vCPUs (AMD EPYC, Intel Xeon).", "r²SCAN optical spectrum in VASP, 4 runs (98 to 103 atoms): 445 to 638 s each on 16 vCPUs (AMD EPYC, Intel Xeon).", "r²SCAN+rVV10 elastic constants in VASP, 5 runs (98 to 103 atoms): 703 to 1,421 s each on 16 vCPUs (AMD EPYC, Intel Xeon).", "melt and quench on the learned potential PET-MAD-S 1.6 (100 atoms): 4,104 s on 4 vCPUs (Intel Xeon)."]}